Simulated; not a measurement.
{"formula": "Rb2NpO2Cl4", "space_group": "C2/m", "property": "relaxed structure and formation energy", "method": {"name": "r²SCAN+rVV10", "program": "dft", "known_error": "On compounds of Pa to Cm in our tests, with or without rVV10, it missed over 50 measured formation enthalpies by 0.07 to 0.08 eV per atom and 147 volumes by 2.2% on average."}, "notes": ["A learned potential took the relaxation's first steps, and DFT finished it. No distortion of lower symmetry was looked for, except any that an order of spins or orbitals brings, so the crystal may be unstable against one.", "The values with spin–orbit coupling rest on a further run, with no atom moved and the spins started along c. All the others leave it out. With Pa to Cm we haven't tested the coupling's effect on the formation energy against measurement, and it can differ much between functionals and between programs.", "The hull is built from a list of measured and predicted phases of these elements, in the same method. Most of those were relaxed by a learned potential and then loosely by DFT, which in a few left the potential's cell as it was.", "In our tests the cohesive energies of Th to Cm missed by up to 1 eV per atom.", "The formation energy is relative to bcc Rb, α-Np, O₂ molecules and Cl₂ molecules.", "Our list of phases has no other structure of this formula, so none was compared.", "A partly filled 5f shell has several states in r²SCAN, and a calculation can end in one that is up to 0.1 eV per atom above the lowest, with another gap and another ranking of the magnetic orders.", "The moments on neptunium are the spins alone, without the orbital moment, which opposes the spin and is usually as large or larger. The real moments on neptunium, and their order, may be quite different, or they may vanish.", "Neptunium has no stable isotope, so this crystal is radioactive.", "With spin–orbit coupling a gap in r²SCAN+rVV10 is usually too narrow, so it needn't be nearer the real one than the gap without.", "r²SCAN+rVV10 can choose the wrong magnetic order, or give one to a crystal that really has none."], "caution": "Some of these results are doubtful; see the notes after them.", "structure": {"cell": {"a": 11.31, "b": 7.43, "c": 5.553, "beta": 100.54}, "sites": [["Rb", "4i", 0.3349, 0, 0.683], ["Np", "2a", 0, 0, 0], ["O", "4i", 0.1227, 0, 0.2462], ["Cl", "8j", 0.1054, 0.2587, 0.7886]], "relaxed_in": "r²SCAN+rVV10", "before_relaxation": {"source": "a calculated one, made by putting other elements into a structure from the Materials Project or the Crystallography Open Database and relaxing it with the learned potential PET-OMat", "space_group": "C2/m", "cell": {"a": 11.954, "b": 7.613, "c": 5.75, "beta": 96.32}, "sites": [["Rb", "4i", 0.336, 0, 0.6956], ["Np", "2a", 0, 0, 0], ["O", "4i", 0.1129, 0, 0.2327], ["Cl", "8j", 0.1056, 0.2542, 0.7903]]}}, "values": {"formation_energy_eV_per_atom": -2.451, "energy_above_hull_meV_per_atom": 0, "cohesive_energy_eV_per_atom": 4.4, "band_gap_eV": 1.29, "gap_is_direct": true, "least_direct_gap_eV": 1.29, "density_g_per_cm3": 4.21, "volume_Å3_per_atom": 25.49, "magnetic_order": "ferromagnetic", "kind_of_order_is_decided_in_this_method": false, "net_moment_μB_per_formula_unit": 1.0, "formation_energy_with_spin_orbit_eV_per_atom": -2.462, "band_gap_with_spin_orbit_eV": 0.95, "dimensions_of_bonding": 3, "is_polar": false, "nearest_neighbours_Å": {"Np–O": 1.76, "Np–Cl": 2.65, "Rb–O": 3.08}, "neighbours": {"Rb": "3 O (1 at 3.08 and 2 at 3.76 Å) and 8 Cl at 3.34 to 3.50 Å [1 more O at 4.28 Å]", "Np": "2 O at 1.76 Å (180° apart) and 4 Cl at 2.65 Å [NpO₂Cl₄ octahedron, uneven bonds, angles 87 to 93°]", "O": "1 Np at 1.76 Å and 3 Rb (1 at 3.08 and 2 at 3.76 Å)", "Cl": "1 Np at 2.65 Å and 4 Rb at 3.34 to 3.50 Å"}, "lowest_mixture_of_other_formulas": [{"formula": "NpO2Cl2", "space_group": "Pnma", "share_of_atoms": 0.556, "formation_energy_eV_per_atom": -2.423, "structure_is_by_analogy": true}, {"formula": "RbCl", "space_group": "Pm-3m", "share_of_atoms": 0.444, "formation_energy_eV_per_atom": -2.282, "structure_is_from": "the Materials Project"}], "energy_above_that_mixture_meV_per_atom": -91}, "notes_on_the_results": {"notes": ["Another state ties with parallel spins, which are shown by convention.", "The lowest orders that were compared lie within 1 meV per magnetic atom of each other, so in this method the crystal would order only below about 10 K, if at all, unless other pairs of spins couple more strongly.", "The RbCl in the mixture lies 5 meV per atom below its usual form, which is in space group Fm-3m (COD 9009736).", "The magnetic order is undecided, since the lowest states are too close to rank with confidence.", "The gap depends on the order: in r²SCAN+rVV10 and on the same k-points, another state, with opposed spins and no net moment, has a gap that is 0.08 eV wider.", "The band gap is direct, at the zone-boundary point k = (0.5, 0.5, 0). Both edges of the gap belong to the majority spin. The valence bands are as high at Γ, to within 0.01 eV. r²SCAN puts the filled 5f levels of neptunium too high and the empty ones too low, so the real gap may be much wider than r²SCAN's, as it was by 1.5 to 2 eV in our tests of three dioxides. Here k is in the reciprocal axes of the conventional cell."]}, "run_times": {"relaxation_and_ground_state": ["The learned potential PET-OMat, first guess at the structure, which DFT may not use (9 atoms): 7 s on 4 vCPUs (AMD EPYC).", "r²SCAN+rVV10 single point, 6 runs (9 atoms): from 16 s (48 k-points, light settings) to 63 s (36 k-points, spin-polarised) on 4 vCPUs (Intel Xeon), summing to 3.6 min.", "r²SCAN+rVV10 single point, 28 runs (spin-polarised): from 9 s (18 atoms, 24 k-points, light settings) to 73 s (18 atoms, 126 k-points) on 16 vCPUs, summing to 11 min.", "r²SCAN+rVV10 relaxation, 3 runs (spin-polarised): from 39 s (18 atoms, 24 k-points, 2 steps) to 1.8 min (18 atoms, 18 k-points, 8 steps) on 16 vCPUs, summing to 3.8 min.", "r²SCAN+rVV10 single point with band energies, 2 runs (9 atoms, 252 k-points, spin-polarised): 29 s (bands at 51 k-points) and 34 s (bands at 85 k-points) on 16 vCPUs (AMD EPYC).", "r²SCAN+rVV10 single point with band energies (9 atoms, 30 k-points, bands at 17 k-points, spin-polarised): 87 s on 4 vCPUs (Intel Xeon).", "r²SCAN+rVV10+SOC single point with band energies, 2 runs (9 atoms, 30 k-points): 36 s (bands at 17 k-points) and 1.8 min (with a search for the band edges over many further k-points) on 16 vCPUs (AMD EPYC).", "Together these used 5.2 vCPU-hours."]}}